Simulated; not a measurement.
{"formula": "La2Ti2O7", "space_group": "Fd-3m", "property": "Bader charges", "method": {"name": "r²SCAN, with Bader's analysis of the density", "program": "our DFT code", "known_error": "In our tests on over 100 crystals, our DFT code's and VASP's mean charges of an element differed by 0.01 e in the median, and by about 0.3 e at most, in perchlorates, where our DFT code's match a calculation with all the electrons."}, "notes": ["Sites are numbered by element in the order of the structure's list, and are given only where an element's atoms differ by 0.05 e or more.", "A Bader charge is not an oxidation state: in a salt it's usually smaller, and in an alloy it also counts how the atoms share the space.", "Our own script averages the atoms' charges, and gives any maximum of the density on a bond between two like atoms of a non-metal or metalloid to those atoms.", "The remaining notes are on the crystal's structure and ground state.", "In a wide-gap oxide of Ti, V, Nb, Ta, Mo or W, the gap in r²SCAN is typically 0 to 15% below the measured edge of absorption, by our tests."], "caution": "The crystal's structure or ground state is in some doubt; see the notes after the results.", "values": {"mean_charges_e": {"La": 2.15, "Ti": 2.37, "O": -1.29}, "charges_of_unlike_sites_e": {"O1": -1.35, "O2": -1.28}, "mean_basin_volumes_Å3": {"La": 17.5, "Ti": 7.0, "O": 13.2}}, "structure": {"origin_choice": 2, "cell": {"a": 10.428}, "sites": [["La", "16c", 0, 0, 0], ["Ti", "16d", 0.5, 0.5, 0.5], ["O", "8a", 0.125, 0.125, 0.125], ["O", "48f", 0.428, 0.125, 0.125]], "relaxed_in": "r²SCAN", "starting_structure": "a calculated one from the Open Quantum Materials Database"}, "ground_state": {"method": "r²SCAN", "program": "our DFT code", "energy_above_hull_meV_per_atom": 62, "magnetic_order": "none"}, "notes_on_the_results": {"notes": ["The remaining notes are on the crystal's structure and ground state.", "The crystal lies 62 meV per atom above another structure of this formula, a measured one (COD 1001022) in space group P2_1."]}, "run_times": {"this_property": ["Our DFT code, r²SCAN single point with Bader charges (22 atoms, 5×5×5 k-mesh): 14 s on 4 vCPUs (AMD EPYC)."]}}